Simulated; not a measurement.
{"formula": "SrAu2Ga", "space_group": "R-3m", "property": "Bader charges", "method": {"name": "r²SCAN, with Bader's analysis of the density", "program": "our DFT code", "known_error": "In our tests on over 100 crystals, our DFT code's and VASP's mean charges of an element differed by 0.01 e in the median, and by about 0.3 e at most, in perchlorates, where our DFT code's match a calculation with all the electrons."}, "notes": ["A Bader charge is not an oxidation state: in a salt it's usually smaller, and in an alloy it also counts how the atoms share the space.", "Our own script averages the atoms' charges, and gives any maximum of the density on a bond between two like atoms of a non-metal or metalloid to those atoms.", "Electrons between the atoms, as in an electride, count as an atom's unless the density has a maximum there.", "The values leave out spin–orbit coupling."], "values": {"mean_charges_e": {"Sr": 1.47, "Au": -0.94, "Ga": 0.42}, "mean_basin_volumes_Å3": {"Sr": 19.9, "Au": 28.5, "Ga": 17.9}}, "structure": {"cell": {"a": 4.509, "c": 16.16}, "sites": [["Sr", "3a", 0, 0, 0], ["Au", "6c", 0, 0, 0.2053], ["Ga", "3b", 0, 0, 0.5]], "relaxed_in": "r²SCAN", "starting_structure": "a calculated one from the Alexandria database"}, "ground_state": {"method": "r²SCAN", "program": "our DFT code", "energy_above_hull_meV_per_atom": 87, "magnetic_order": "none"}, "notes_on_the_results": {"notes": ["The remaining notes are on the crystal's structure and ground state.", "Another structure of this formula, one from Alexandria in space group Pnma, lies 56 meV per atom below the crystal."]}, "run_times": {"this_property": ["Our DFT code, r²SCAN single point with Bader charges (4 atoms, 2,560 k-points): 38 s on 4 vCPUs (Intel Xeon)."]}}